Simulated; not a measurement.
{"formula": "C13H8Co2MoO7", "space_group": "P-1", "property": "refractive index and optical absorption", "method": {"name": "r²SCAN+rVV10 by independent particles, moved to HSE06's gap, without excitons, local fields, phonons or spin–orbit coupling", "program": "dft", "known_error": "In our tests on three crystals of molecules or rare-gas atoms the refractive index was 6 to 9% too high, partly because their relaxed cells are denser than the measured ones."}, "notes": ["The onsets rest on HSE06's gap, which is too narrow in such crystals, and leave out excitons, which lower a real edge and so take back much of that error, or reverse it. In our two tests, that gap lay 0.3 and 0.4 eV above the measured edge of absorption.", "Coordinates of k are in the reciprocal axes of the conventional cell."], "caution": "Some of these results are doubtful; see the notes after them.", "values": {"refractive_index_at_long_wavelengths": 2.16, "electronic_permittivity": 4.65, "refractive_index_at_589_nm": 2.39, "refractive_index_at_589_nm_by_polarisation": {"at 12° from b": 2.32, "at 42° from a": 2.37, "at 28° from c": 2.47}, "birefringence_at_long_wavelengths": 0.065, "birefringence_at_589_nm": 0.149, "abbe_number": null, "onset_of_direct_absorption_at_1_per_μm_eV": 2.48, "onset_above_band_gap_eV": 0.1, "onset_of_direct_absorption_at_10_per_μm_eV": 2.51, "direct_absorption_at_589_nm_per_μm": 0, "efficiency_of_an_ideal_solar_cell_0.5_μm_thick_by_direct_absorption_percent": 11.7}, "structure": {"cell": {"a": 9.149, "b": 9.423, "c": 9.841, "alpha": 111.17, "beta": 116.45, "gamma": 96.85}, "sites": [["Co", "2i", 0.0581, 0.0227, 0.3015], ["Co", "2i", 0.1859, 0.1986, 0.7767], ["Mo", "2i", 0.0914, 0.9033, 0.5244], ["H", "2i", 0.0156, 0.5406, 0.4077], ["H", "2i", 0.1664, 0.7286, 0.7492], ["H", "2i", 0.2028, 0.6687, 0.3066], ["H", "2i", 0.4336, 0.9754, 0.8503], ["H", "2i", 0.4534, 0.9402, 0.5776], ["H", "2i", 0.4702, 0.6133, 0.684], ["H", "2i", 0.403, 0.4758, 0.1944], ["H", "2i", 0.5365, 0.4525, 0.5895], ["C", "2i", 0.0973, 0.1835, 0.2602], ["C", "2i", 0.1273, 0.6492, 0.4882], ["C", "2i", 0.1644, 0.9131, 0.2135], ["C", "2i", 0.137, 0.3715, 0.8581], ["C", "2i", 0.1792, 0.1303, 0.5576], ["C", "2i", 0.1691, 0.0789, 0.8889], ["C", "2i", 0.2039, 0.7492, 0.6666], ["C", "2i", 0.224, 0.7178, 0.4338], ["C", "2i", 0.3428, 0.2439, 0.6072], ["C", "2i", 0.3467, 0.8797, 0.7211], ["C", "2i", 0.3596, 0.8598, 0.5777], ["C", "2i", 0.41, 0.2787, 0.9207], ["C", "2i", 0.4956, 0.5024, 0.6795], ["O", "2i", 0.121, 0.2869, 0.229], ["O", "2i", 0.1122, 0.4863, 0.9225], ["O", "2i", 0.2258, 0.8398, 0.1478], ["O", "2i", 0.2553, 0.0712, 0.0155], ["O", "2i", 0.335, 0.3916, 0.6259], ["O", "2i", 0.4434, 0.6711, 0.9843], ["O", "2i", 0.4742, 0.2111, 0.6337]], "relaxed_in": "r²SCAN+rVV10", "starting_structure": "a measured one from the Crystallography Open Database"}, "ground_state": {"method": "r²SCAN+rVV10", "program": "dft", "energy_above_hull_meV_per_atom": 343, "magnetic_order": "none"}, "notes_on_the_results": {"notes": ["Every transition is moved up by 0.79 eV, which makes the least direct gap 2.39 eV, as in HSE06. That is also its band gap, to within 0.02 eV.", "The transition across r²SCAN+rVV10's least direct gap, at the zone-boundary point k = (0.5, −0.5, 0), is forbidden or nearly so: its Kane energy 2|p|²/m is under 0.01 eV. No transition at that point up to 3.0 eV higher has a mean Kane energy of 1 eV.", "Some polarisation reaches 1 per μm at 2.47 eV, and each has done so by 2.85 eV. But they don't all reach it at once until 3.24 eV.", "Up to 9 eV, the mean ε₂, smoothed by 0.1 eV, has peaks of 3.9 at 3.6 eV, 4.2 at 4.2 eV, 4.8 at 5.9 eV and 5.1 at 6.6 eV.", "The mean index rises by 0.1665 from 656 to 486 nm, for an Abbe number of 8.4, which doesn't count, since the crystal absorbs at or near those wavelengths.", "Sunlight (AM1.5G) offers 7.7 mA/cm² above the band gap of 2.38 eV, of which a film 500 nm thick on a mirror, with no reflection at its front, absorbs 6.1. With only the radiative loss of a perfect absorber with that gap, a film's efficiency would be 11.7%.", "If this gap lies between the filled and the empty d levels of Co, HSE06 may overstate it, since in pyrite it sets such levels over 1 eV farther apart than GW does (Zhang and Jiang, 2021, Front. Chem. 9, 747972). The onsets would then be too high, and the index too low.", "The remaining notes are on the crystal's structure and ground state.", "Its volume ends 6% smaller than in the measured structure from which it began. The calculation leaves out thermal and zero-point expansion.", "In our tests on crystals of molecules, so narrow a gap in r²SCAN+rVV10 was typically 40 to 50% narrower than HSE06's."]}, "run_times": {"this_property": ["HSE06 single point with band energies (62 atoms, 18 k-points, bands at 7 k-points): 90 s on 32 vCPUs (Intel Xeon).", "r²SCAN+rVV10 single point with independent-particle optics (62 atoms, 3×3×3 k-mesh, 337 bands, k·p interpolation between the k-points): 1.8 min on 16 vCPUs (Intel Xeon).", "r²SCAN+rVV10 single point with independent-particle optics (62 atoms, 3×3×3 k-mesh, 1 k-point for the optics, 112 empty bands): 76 s on 16 vCPUs (Intel Xeon).", "Together these used 98 vCPU-minutes."]}}